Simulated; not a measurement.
{"formula": "K2Na2HgP2", "space_group": "R-3m", "property": "effective masses", "method": {"name": "r²SCAN+rVV10 without spin–orbit coupling or phonons, as the bare bands' conductivity masses, averaged over each edge's carriers at 300 K", "program": "The DFT code and BoltzTraP2 26.3.1", "known_error": "We have no test on bands as narrow as its holes', whose masses depend strongly on the functional, and whose real carriers often hop as small polarons, while in our tests the electrons' masses of 12 semiconductors were 8% off HSE06's."}, "notes": ["A carrier's mass is the harmonic mean over directions.", "The distance to the next band is the least at one k-point, among the states within 0.1 eV of the edge.", "Spin–orbit coupling on its heavy atoms can change the masses markedly.", "Spin–orbit coupling splits a degenerate valence top, and can make the holes' density-of-states mass lighter.", "Coordinates of k are in the reciprocal axes of the conventional cell.", "The remaining notes are on the crystal's structure and ground state.", "The gap in r²SCAN+rVV10 is typically 20 to 30% too narrow, by our tests."], "caution": "Some of these results are doubtful; see the notes after them.", "values": {"electron_mass_mₑ": 0.65, "electron_masses_by_direction_mₑ": {"in the ab plane": 0.65, "along c": 0.64}, "electron_density_of_states_mass_mₑ": 1.6, "effective_density_of_conduction_states_at_300_K_per_cm3": 4.9e+19, "conduction_bottom_at": "Γ", "distance_to_the_next_conduction_band_eV": 1.4, "hole_mass_mₑ": 3.4, "hole_masses_by_direction_mₑ": {"in the ab plane": 3.5, "along c": 3.2}, "hole_density_of_states_mass_mₑ": 6.6, "effective_density_of_valence_states_at_300_K_per_cm3": 4.2e+20, "valence_top_at": "Γ", "distance_to_the_next_valence_band_eV": 0.0}, "structure": {"cell": {"a": 5.176, "c": 27.637}, "sites": [["K", "6c", 0, 0, 0.2051], ["Na", "6c", 0, 0, 0.3926], ["Hg", "3a", 0, 0, 0], ["P", "6c", 0, 0, 0.086]], "relaxed_in": "r²SCAN+rVV10", "starting_structure": "a calculated one, made by putting other elements into a structure from the Materials Project or the Crystallography Open Database and relaxing it with the learned potential PET-OMat"}, "ground_state": {"method": "r²SCAN+rVV10", "program": "dft", "energy_above_hull_meV_per_atom": 26, "magnetic_order": "none"}, "notes_on_the_results": {"notes": ["Two bands meet at the valence top, to within 5 meV.", "With spin–orbit coupling the conduction bottom is at the zone-boundary point k = (0.5, 0, 0.5), so the electrons' masses may differ from these."]}, "run_times": {"this_property": ["r²SCAN+rVV10 single point with band energies, 2 runs (7 atoms, 49 k-points): 14 s (bands at 35 k-points) and 15 s (bands at 55 k-points) on 4 vCPUs (Intel Xeon).", "r²SCAN+rVV10 single point with band energies, 4 runs (7 atoms, 49 k-points): from 8 s (bands at 252 k-points) to 14 s (bands at 214 k-points) on 16 vCPUs (Intel Xeon), summing to 41 s.", "BoltzTraP2, band interpolation and Boltzmann transport (7 atoms, 3 bands, 520 irreducible k-points): 13 s on 4 vCPUs (AMD EPYC).", "Together these used 14 vCPU-minutes."]}}